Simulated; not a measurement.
{"formula": "Bi12SiO20", "space_group": "I23", "property": "the band gap in LAK, TASK, mTASK or HLE17, semilocal stand-ins for a hybrid", "method": {"name": "a meta-GGA made for gaps, starting from the crystal as relaxed in r²SCAN", "program": "VASP 6.6.1", "settings": {"functional": "LAK"}, "run_in": "LAK", "in_general": "Each meta-GGA is self-consistent on the ground state's structure and magnetic order, without spin–orbit coupling. Against measured gaps, our mean signed errors for s–p semiconductors and for insulators over 4.5 eV were: TASK +0.1 and −0.5 eV, mTASK +0.4 and +0.5, LAK −0.2 and −2.4, HLE17 −0.3 and −1.7, and r²SCAN −0.6 and −2.5. All were low for oxides with empty d shells, and TASK averaged −0.7 in oxides and fluorides. VASP gives the levels, and our own scripts find the band edges. Any check in GPAW calls Libxc through a wrapper of our own for LAK and HLE17, and makes some of its PAW files afresh."}, "values": {"band_gap_in_LAK_in_eV": 3.03, "excess_of_the_least_direct_gap_over_the_band_gap_in_LAK_in_eV": 0.3}, "structure": {"cell": {"a": 10.147}, "sites": [["Bi", "24f", 0.0162, 0.1759, 0.3178], ["Si", "2a", 0, 0, 0], ["O", "8c", 0.1972, 0.1972, 0.1972], ["O", "8c", 0.4061, 0.4061, 0.4061], ["O", "24f", 0.0136, 0.3667, 0.7503]], "relaxed_in": "r²SCAN", "starting_structure": "a measured one from the Crystallography Open Database"}, "notes_on_the_results": {"notes": ["Band gap in LAK, by VASP, on the structure that r²SCAN gave: 3.03 eV, indirect, from Γ to H. The least direct gap is 3.33 eV, at a point near k = (0.6, 0, 0). Here k is in the reciprocal axes of the conventional cell.", "Band gap in r²SCAN itself, by our DFT code in the ground state: 2.91 eV, indirect, from Γ to H."]}, "run_times": {"this_calculation": ["VASP, LAK ground state and band-edge search (33 atoms, 3×3×3 k-mesh): 21 min on 16 vCPUs (Intel Xeon)."]}}